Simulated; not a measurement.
{"title": "Diffusion of Os through NiAl, by Ni vacancies", "series": ["Guests in NiAl, on the Ni site", "Os in intermetallic compounds, on a host atom's site"], "method": "Plane-wave PAW DFT in our DFT code, in a neutral periodic cell of the ideal crystal, of fixed size, at 0 K, with no zero-point energy or spin–orbit coupling. The learned potential PET-OMat-S 1.0 proposed starting structures, and gives none of the values. r²SCAN relaxed them with quicker settings: a 2×2×2 k-mesh, a smearing of 0.2 eV, coarser grids, larger cores for a host's late metals, and plane waves that fade out around 390 eV. r²SCAN's energies are single points at those structures, on a 6×6×6 mesh (interpolated from a coarser one) with that cutoff at 570 eV and a search for lower electronic and magnetic states, and are extrapolated from a smearing of 0.1 eV to none. PBEsol, RPBE and optB86b-vdW gave single points on the coarse mesh, with spin only where r²SCAN has moments and with those structures stretched to each one's own lattice, and take r²SCAN's correction for the mesh.", "search": "The potential found 6 forms and tried 44 paths between them. r²SCAN then made 7 relaxations, screened the saddles that could matter by single points, and made 4 climbing-image elastic bands, from bent starts. No saddle's vibrations were calculated. The search allows one vacancy, within 5.2 Å of the guest, and at most one host atom on a wrong site, so it leaves out clusters of vacancies. This is diffusion through the perfect lattice, while in a real film grain boundaries are often much faster.", "definitions": "The migration barrier is the highest saddle of the lowest path found on which the guest can travel without end, over the defect's lowest form. The pair has to travel as a whole, so the vacancy must also get round the guest, or leave it and come back. A binding energy is positive where the two attract. The activation energies are the highest saddle over the lone guest on its site, with and without the cost of making the vacancy, and hold at low temperature while few guests are paired. But where a vacancy costs less than the binding energy, most guests on these sites are paired in equilibrium, so the one with equilibrium vacancies counts from the pair, and equals the migration barrier. Clusters aren't allowed for. A guest that prefers another sort of site has to pay that difference too. A removed host atom goes to a reservoir at either of two limits. Each is where the host meets that pure element (face-centred cubic Ni; face-centred cubic Al) or, if that comes first, where the other element's vacancies cost nothing. Each method has its own limits, which are named as in r²SCAN. These are outer bounds, which ignore antisites, the host's other compounds and any that the guest would form. A relaxation volume is by how much the defect would swell a free crystal, and directions are on the conventional cell's three axes.", "known_errors": "Against measurements, the main method's activation energies with equilibrium vacancies, taken at a pure element's chemical potential or midway between the two and not at these records' narrower limits, were 51% off on average (2.25 eV, and at worst 101% too high, for Mo in MoSi₂) for 10 cases in TiC, ZrC, NbC, NiAl, MoSi₂, TiSi₂, CoSi₂ and TiN, and 9 were too high. That misses our mark for the values. The other functionals erred alike. The cell's size and the search's limits explain a part. The rest, which wasn't tested, is probably that real samples are off stoichiometry, and diffuse by clusters of defects or along boundaries. So diffusion in a real film may be many decades faster. The barrier wasn't checked apart from the other terms. In tests, a final mesh 1.6 times as dense moved 9 barriers by 0.01 eV on average (0.4% of their size, and 0.03 eV at most), and 21 vacancies' formation energies by 0.03 eV on average (1.4% of their size, and 0.13 eV at most). Cells of twice the size moved 14 barriers by 0.09 eV on average (3.0% of their size, and 0.39 eV at most), and 12 vacancies' formation energies by 0.07 eV on average (2.3% of their size, and 0.29 eV at most). VASP in our DFT code's place moved 7 barriers by 0.01 eV on average (0.3% of their size, and 0.02 eV at most), and 4 vacancies' formation energies by 0.01 eV on average (0.3% of their size, and 0.02 eV at most). The search can miss a lower path or form. Of 53 routes that a test searched again, twice as hard and with other potentials, 4 ended with a saddle or a resting form over 0.1 eV lower, and 2 with one that much higher, by up to 23% of the barrier. Binding energies are less sure in proportion. The denser mesh moved 7 of them by 0.03 eV on average (9% of their size, and 0.06 eV at most), and the larger cells moved 10 by 0.04 eV (10%, and 0.14 eV at most).", "host": {"name": "NiAl", "structure": "CsCl type", "space_group": "Pm-3m (221)", "r²SCAN lattice constants, Å": [2.864, 2.864, 2.864], "r²SCAN bulk modulus, GPa": 176, "supercell": "108 sites, at least 12.15 Å from their images", "formation energy, eV per atom": {"r²SCAN": -0.67, "PBEsol": -0.67, "RPBE": -0.64, "optB86b-vdW": -0.66}, "r²SCAN mean Bader charges, e": {"Ni": -1.94, "Al": 1.94}, "r²SCAN chemical potentials, in eV from the pure elements'": {"Ni-rich": {"Ni": 0.0, "Al": -1.35}, "Al-rich (where Ni vacancies cost nothing)": {"Ni": -1.06, "Al": -0.29}}}, "values": {"migration barrier, eV": {"r²SCAN": 3.97, "PBEsol": 3.74, "RPBE": 3.52, "optB86b-vdW": 3.65}, "vacancy's formation energy, eV": {"against pure Ni": {"r²SCAN": 1.06, "PBEsol": 1.12, "RPBE": 1.04, "optB86b-vdW": 1.06}, "Ni-rich": {"r²SCAN": 1.06, "PBEsol": 1.12, "RPBE": 1.04, "optB86b-vdW": 1.06}, "Al-rich (where Ni vacancies cost nothing)": {"r²SCAN": 0.0, "PBEsol": 0.0, "RPBE": 0.0, "optB86b-vdW": 0.0}}, "activation energy with equilibrium vacancies, eV": {"Ni-rich": {"r²SCAN": 4.98, "PBEsol": 4.81, "RPBE": 4.52, "optB86b-vdW": 4.67}, "Al-rich (where Ni vacancies cost nothing)": {"r²SCAN": 3.97, "PBEsol": 3.74, "RPBE": 3.52, "optB86b-vdW": 3.65}}, "binding energy of the lowest pair, eV": {"r²SCAN": 0.05, "PBEsol": 0.05, "RPBE": 0.04, "optB86b-vdW": 0.04}, "activation energy at a fixed concentration of vacancies, eV": {"r²SCAN": 3.92, "PBEsol": 3.69, "RPBE": 3.48, "optB86b-vdW": 3.61}, "r²SCAN binding energy of a pair 4.96 Å apart, eV": 0.01, "the path's highest hop that moves the guest": {"in which": "an atom of Al moves 2.43 Å and the guest moves 2.41 Å", "its top over the lowest pair, eV": {"r²SCAN": 3.97, "PBEsol": 3.74, "RPBE": 3.52, "optB86b-vdW": 3.65}}, "directions": "That barrier is for travel in all three dimensions.", "agreement": "r²SCAN, PBEsol, RPBE and optB86b-vdW put the migration barrier from 3.52 to 3.97 eV, a spread of 11% of r²SCAN's value."}, "rates": {"about": "Each is log₁₀ of a rate in s⁻¹, as ν exp(−E/kT) with that functional's energy. ν is 3.9 THz, the frequency in a sine-shaped well of the limiting hop's r²SCAN height, length and mass. That leaves out the entropy and the number of equivalent hops, which can add two or more decades, and an error of 0.1 eV is 0.75 decades at 400 °C.", "one pair's passages over the highest saddle": {"100 °C": {"r²SCAN": -41.0, "PBEsol": -37.9, "RPBE": -34.9, "optB86b-vdW": -36.7}, "400 °C": {"r²SCAN": -17.1, "PBEsol": -15.4, "RPBE": -13.7, "optB86b-vdW": -14.7}, "800 °C": {"r²SCAN": -6.1, "PBEsol": -5.0, "RPBE": -3.9, "optB86b-vdW": -4.6}}}, "the lowest form, in r²SCAN": {"form": "The guest is on a site of Ni, 0.02 Å from its centre. Empty site: Ni (4.0 Å from the guest).", "guest's nearest atoms' distances, Å": {"Al": [2.52, 2.52, 2.52, 2.52, 2.52, 2.52, 2.53, 2.53], "Ni": [2.86, 2.86, 2.86, 2.86, 2.87, 2.87]}, "guest's Bader charge, e": -3.78, "guest's Bader volume, Å³": 27.7, "guest's moment, μB": 0.0, "relaxation volume, Å³": 1.5, "atoms around the guest (x y z from it, Å)": "Al 1.44 1.46 -1.47; Al 1.47 1.43 1.47; Al 1.47 -1.43 1.47; Al 1.44 -1.46 -1.47; Al -1.47 1.46 1.44; Al -1.47 -1.46 1.44; Al -1.47 -1.45 -1.47; Al -1.47 1.45 -1.47; Ni -0.06 0.00 2.86; Ni 2.86 0.00 -0.06; Ni -0.01 2.86 -0.01; Ni -0.01 -2.86 -0.01; Ni -0.02 0.00 -2.87; Ni -2.87 0.00 -0.02"}, "the highest saddle, in r²SCAN": {"on a hop in which": "an atom of Al moves 2.43 Å and the guest moves 2.41 Å", "guest's nearest atoms' distances, Å": {"Ni": [2.48, 2.52, 2.53, 2.86, 2.87], "Al": [2.48, 2.48, 2.49, 2.52, 3.08, 3.09, 3.1]}, "guest's moment, μB": 0.0, "relaxation volume, Å³": 4.6, "atoms around the guest (x y z from it, Å)": "Ni -0.84 2.18 -0.84; Al -2.33 0.59 0.63; Al 0.63 0.59 -2.33; Al 1.73 -0.50 1.73; Al 0.54 -2.40 0.53; Ni -0.81 -0.84 2.24; Ni 2.24 -0.85 -0.81; Ni -0.77 1.93 1.96; Ni 1.97 1.93 -0.77; Al -2.14 0.53 -2.15; Al -2.15 -2.15 0.55; Al 0.55 -2.15 -2.16; Ni 2.03 1.97 2.02"}, "path": {"about": "Energies here are r²SCAN's with the quicker settings, over form A, which is the lowest with the final ones. These hops can be repeated without end, and each round advances the guest by 2.03 Å along [0 1 1] on average.", "forms": {"A": {"energy, eV": 0.0, "form": "The guest is on a site of Ni, 0.02 Å from its centre. Empty site: Ni (4.0 Å from the guest)."}, "B": {"energy, eV": 0.11, "form": "The guest is on a site of Ni, 0.04 Å from its centre. Empty site: Ni (2.9 Å from the guest)."}, "C": {"energy, eV": 2.96, "form": "The guest is on a site of Al, 0.09 Å from its centre. Empty or shared site: Ni (2.4 Å from the guest). An atom of Al (2.5 Å from the guest) stands on a site of Ni."}}, "hops": [{"from": "A", "to": "B", "in which": "an atom of Ni moves 2.96 Å", "top, eV": 2.88}, {"from": "B", "to": "A", "in which": "an atom of Ni moves 2.96 Å", "top, eV": 2.88}, {"from": "A", "to": "C", "in which": "an atom of Al moves 2.43 Å and the guest moves 2.41 Å", "top, eV": 3.98}, {"from": "C", "to": "C", "in which": "an atom of Al moves 2.23 Å and an atom of Al moves 2.23 Å", "top, eV": 3.67}, {"from": "C", "to": "A", "in which": "an atom of Al moves 2.43 Å and the guest moves 2.41 Å", "top, eV": 3.98}]}, "run_times": ["r²SCAN relaxation of the perfect supercell, in our DFT code (108 atoms): 32 s on 16 vCPUs (AMD EPYC).", "r²SCAN single points at the full cutoff, on the fine mesh with a search for lower electronic states, and on the coarse mesh, in our DFT code, 2 runs (107 to 108 atoms): 547 to 566 s each on 32 vCPUs (AMD EPYC).", "single points in PBEsol, RPBE, optB86b-vdW, in our DFT code, 2 runs (107 to 108 atoms): 150 to 159 s each on 8 vCPUs (AMD EPYC, Intel Xeon).", "relaxations of a reference crystal or molecule in each functional, in our DFT code, 8 runs (1 to 2 atoms): 6 to 22 s each on 8 vCPUs (AMD EPYC).", "a search for forms and paths with the learned potential PET-OMat-S 1.0, which only proposes structures (107 atoms): 502 s on 8 vCPUs (AMD EPYC).", "a stretch of the search for the lowest path, which is many r²SCAN relaxations and elastic bands, in our DFT code (107 atoms): 88 s on one H100.", "r²SCAN single points at the full cutoff, on the fine mesh with a search for lower electronic states, and on the coarse mesh, in our DFT code, 5 runs (107 to 108 atoms): 52 to 64 s each on one H100.", "single points in PBEsol, RPBE, optB86b-vdW, in our DFT code, 2 runs (107 to 108 atoms): 19 to 22 s each on one H100.", "a search for single sites' forms with the learned potential PET-OMat-S 1.0, which only proposes structures, 2 runs (107 to 108 atoms): 33 to 409 s each on 4 vCPUs (AMD EPYC, Intel Xeon).", "r²SCAN relaxations of one site, in our DFT code, 2 runs (107 to 108 atoms): 25 to 128 s each on 8 vCPUs (AMD EPYC, AMD EPYC 9755)."]}